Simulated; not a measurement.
{"formula": "In4GaBi2", "space_group": "Cmmm", "property": "plasma frequency and Fermi velocity", "method": {"name": "r²SCAN+rVV10", "program": "The DFT code and BoltzTraP2 26.3.1", "known_error": "In our tests on 28 metals, its plasma frequencies missed the measured ones by 13% in the median and were mostly too high, most of all in the magnets Fe and FeSn, at 1.7 and 2.6 times the measured."}, "notes": ["BoltzTraP2 interpolated the bands from 3489 irreducible k-points. The sums over the Fermi surface are at 300 K, without spin–orbit coupling. The plasma frequency is Drude's, unscreened. All electrons are taken to have one mean free path λ, which isn't calculated. Correlations that make electrons heavier are left out."], "values": {"plasma_frequency_eV": 7.05, "rms_fermi_velocity_1e5_m_per_s": 10.9, "resistivity_times_mean_free_path_1e-16_ohm_m2": 11.5, "lowest_plasma_frequency_eV": 6.4, "highest_plasma_frequency_eV": 7.51, "resistivity_times_mean_free_path_along_best_axis_1e-16_ohm_m2": 10.2, "resistivity_times_mean_free_path_along_worst_axis_1e-16_ohm_m2": 13.8}, "structure": {"cell": {"a": 8.967, "b": 9.955, "c": 4.334}, "sites": [["In", "4e", 0.25, 0.25, 0], ["In", "4j", 0, 0.2397, 0.5], ["Ga", "2a", 0, 0, 0], ["Bi", "4h", 0.2729, 0, 0.5]], "relaxed_in": "r²SCAN+rVV10", "starting_structure": "a calculated one from the Alexandria database"}, "ground_state": {"method": "r²SCAN+rVV10", "program": "dft", "energy_above_hull_meV_per_atom": 118, "magnetic_order": "none"}, "notes_on_the_results": {"notes": ["The plasma frequency is 7.51 eV along b, 7.19 along c and 6.40 along a, with a root mean square of 7.05. On their own k-mesh, these sums have 0.44 states per eV and atom at the Fermi level.", "The resistivity times λ is 10.2 × 10⁻¹⁶ Ω m² along b, 11.0 along c and 13.8 along a, with a harmonic mean of 11.5."]}, "run_times": {"this_property": ["r²SCAN+rVV10 single point with band energies, 10 runs (7 atoms, 252 k-points): from 5 s (bands at 186 k-points) to 34 s (bands at 1,744 k-points) on 16 vCPUs, summing to 2.3 min.", "BoltzTraP2, band interpolation and Boltzmann transport, 4 runs (7 atoms): from 8 s (5 bands, 74 irreducible k-points) to 18 s (6 bands, 1,280 irreducible k-points) on 4 vCPUs (Intel Xeon), summing to 52 s.", "BoltzTraP2, band interpolation and Boltzmann transport (7 atoms, 6 bands, 3,489 irreducible k-points): 1.7 min on 32 vCPUs (AMD EPYC).", "Together these used 95 vCPU-minutes."]}}